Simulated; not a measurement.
{"formula": "Pb3GeO5", "space_group": "P2_1", "property": "spin–orbit splittings at the band edges", "method": {"name": "r²SCAN with spin–orbit coupling", "program": "dft", "known_error": "In our tests on 11 semiconductors with no atom heavier than tellurium, r²SCAN's split-off energies were typically 5% under the measured ones (in Carrier and Wei, arXiv:cond-mat/0403409), while its gaps are usually too narrow, and its spin splittings have had only one test against measurement (Sakano et al., arXiv:1205.3005)."}, "notes": ["The bands, and so the gap, were made self-consistent with spin–orbit coupling, with no atom moved.", "Coordinates of k are in the reciprocal axes of the conventional cell.", "The remaining notes are on the crystal's structure and ground state.", "The gap in r²SCAN is typically 20 to 30% too narrow, by our tests.", "With spin–orbit coupling a gap in r²SCAN is usually too narrow, so it needn't be nearer the real one than the gap without."], "caution": "The crystal's structure or ground state is in some doubt; see the notes after the results.", "structure": {"cell": {"a": 5.314, "b": 10.552, "c": 5.543, "beta": 93.17}, "sites": [["Pb", "2a", 0.0058, 0, 0.019], ["Pb", "2a", 0.0146, 0.7332, 0.4953], ["Pb", "2a", 0.476, 0.2487, 0.0526], ["Ge", "2a", 0.4758, 0.0082, 0.5536], ["O", "2a", 0.1248, 0.6936, 0.8933], ["O", "2a", 0.2, 0.5434, 0.4029], ["O", "2a", 0.3332, 0.0691, 0.8109], ["O", "2a", 0.3296, 0.0904, 0.3058], ["O", "2a", 0.4265, 0.8446, 0.5323]], "relaxed_in": "r²SCAN", "starting_structure": "a measured one from the Crystallography Open Database"}, "values": {"r²SCAN_gap_without_the_coupling_eV": 2.76, "r²SCAN_gap_with_the_coupling_eV": 2.59, "valence_top_at": "near k = (0.06, 0, −0.48)", "conduction_bottom_at": "near k = (0.46, 0, −0.46)", "valence_spin_splitting_meV": 19, "valence_spin_splitting_coefficient_α_eV_Å": 0.16, "conduction_spin_splitting_meV": 13, "conduction_spin_splitting_coefficient_α_eV_Å": 0.17}, "ground_state": {"method": "r²SCAN", "program": "dft", "energy_above_hull_meV_per_atom": 0, "magnetic_order": "none"}, "notes_on_the_results": {"notes": ["Without the coupling, neither edge is a threefold level that lies clear of the other bands, so no split-off energy is given.", "Spins at the valence edge: the band's two branches lie 19 meV apart. The edge lies 0.079 Å⁻¹ from the zone-boundary point k = (0, 0, 0.5), where time reversal makes them meet, and 4.0 meV higher than the band there. Near that point they part by 2αk, with a linear coefficient α of 0.16 eV Å along [2 0 3] and next to nothing across it. The spins keep mostly to one axis, roughly along [2 0 1]. Their component along it makes up 91% of their squared length, with each direction of k weighted by its splitting squared. Rashba's pattern makes up 8% of the spins' squared length, with the same weights.", "Spins at the conduction edge: the band's two branches lie 13 meV apart. The edge lies 0.066 Å⁻¹ from the zone-boundary point k = (0.5, 0, −0.5), where time reversal makes them meet, and 2.8 meV lower than the band there. Near that point they part by 2αk, with a linear coefficient α of 0.17 eV Å roughly along [3 0 1] and next to nothing across it. The edge's offset is partly in a direction with less splitting, and parts the levels only as 0.035 Å⁻¹ would at the largest α. The spins keep mostly to one axis, roughly along [3 0 −1]. Their component along it makes up 97% of their squared length, with each direction of k weighted by its splitting squared. Rashba's pattern makes up 18% of the spins' squared length, with the same weights.", "The remaining notes are on the crystal's structure and ground state.", "Learned potentials relaxed some other structures of this formula and put them higher, and DFT didn't calculate them, so one may still be lower."]}, "run_times": {"this_property": ["r²SCAN+SOC single point with band energies (18 atoms, 36 k-points, with a search for the band edges over many further k-points): 94 s on 16 vCPUs (AMD EPYC)."]}}